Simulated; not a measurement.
{"material": "amorphous B₀.₅Si₀.₅O₀.₇N₀.₇ on 4H-SiC", "family": "amorphous insulators on GaN and silicon carbide", "design": {"channel": "4H-SiC", "host": "B", "guest": "Si", "share": 0.5, "nitrogen": 0.5}, "what": "one periodic stack of amorphous B₀.₅Si₀.₅O₀.₇N₀.₇ and 4H-SiC(0001), with two interfaces", "formula": "B27C120H24N43O42Si147", "method": "Quenched from the melt with the learned potential PET-MAD, and partly relaxed in r²SCAN with the channel's inner planes held. The barriers use this stack's line-up, HSE06 edges for the channel, and dielectric-dependent PBE0 edges for the vibrating glass. The channel is two mirrored halves, whose backs are capped with hydrogen and face each other across a gap.", "check_against_measurements": {"summary": "Barriers for holes were compared with 18 photoemission values from three groups, mostly of simple oxides on GaN. A change of insulator within one group's values was 0.63 eV off, against 1.03 eV for predicting no change, but among the metal oxides alone it was hardly better than predicting no change. Barriers for electrons failed the same check (1.6 eV off, no better than no change), and oxynitrides, the interface's own dipole and the other properties are unchecked.", "properties": {"barrier for holes": {"bar": "missed, with an error in a change of 0.63 eV, where 0.5 was allowed and predicting no change gives 1.03", "least_change_taken_as_resolved": "0.65 eV"}}, "failed": {"barrier for electrons": "an error in a change of 1.63 eV, against a bar of 0.50 and 1.60 for predicting no change"}}, "known_limit": "Against 12 measured cases on GaN and SiC, ten of this method's conduction edges were within about 0.8 eV, as often high as low. MgO's was about 3 eV too low, and that of an oxide of Al and Ti 1.5 eV too high. So a change in the barrier for electrons between insulators was no better than predicting none.", "caveats": ["By our own rule, a cell is partly crystallised if its cations' strongest Bragg peak is over half a perfect crystal's. Glassy ones have 0.15 to 0.4 of it, and some lie between.", "The hybrid's gaps of these glasses can miss those of real films by about 2 eV either way. Silica's is 9.9 eV against a measured 8.9 (Afanas'ev and Stesmans, 2000), and MgO's barriers on GaN are 2.3 eV for holes and 0.1 for electrons, against a measured 1.2 and 2.8 (Supardan and colleagues, 2019)."], "against_photoemission": "This very pair wasn't compared. In the check's SiO₂ on 4H-SiC, the insulator's conduction edge over the channel's valence edge is 0.13 eV above one group's measured value, and the barrier for holes is 0.88 eV above one group's measured value. Nitrogen moves the valence edge, and this design may miss by another amount.", "quench_ps": 13.8, "partly_crystallised": false, "strongest_bragg_peak_of_the_cations": 0.218, "barriers_ev": {"electrons": 2.373, "holes": 1.211}, "r2scan_gap_at_one_k_point_ev": 1.099, "largest_force_left_ev_angstrom": 0.088, "structure_from_learned_potential": {"lattice_angstrom": [[9.228, 5.328, 0.0], [-9.228, 5.328, 0.0], [0.0, 0.0, 45.409]], "sites_fractional": [["Si", 0.0115, 0.5112, 0.6041], ["Si", 0.1754, 0.8407, 0.6015], ["Si", 0.0037, 0.9973, 0.6027], ["Si", 0.1554, 0.323, 0.6044], ["Si", 0.3317, 0.6577, 0.6016], ["Si", 0.3374, 0.1688, 0.6018], ["Si", 0.4889, 0.4902, 0.6056], ["Si", 0.6741, 0.8358, 0.6076], ["Si", 0.4982, 0.9962, 0.6039], ["Si", 0.6669, 0.34, 0.6024], ["Si", 0.8444, 0.6711, 0.6064], ["Si", 0.8289, 0.1701, 0.6048], ["C", 0.173, 0.672, 0.5882], ["C", 0.3392, 0.0041, 0.5883], ["C", 0.1669, 0.1649, 0.5897], ["C", 0.3282, 0.4907, 0.5888], ["C", 0.5039, 0.8303, 0.5913], ["C", 0.5013, 0.3361, 0.5886], ["C", 0.6675, 0.6638, 0.5944], ["C", 0.8357, 0.0027, 0.5914], ["C", 0.6636, 0.1675, 0.5906], ["C", 0.8397, 0.504, 0.5909], ["C", 0.0025, 0.8324, 0.5887], ["C", 0.9973, 0.3354, 0.5908], ["Si", 0.1674, 0.6673, 0.5474], ["Si", 0.3346, 0.0007, 0.5474], ["Si", 0.1666, 0.1667, 0.5479], ["Si", 0.3323, 0.4977, 0.5479], ["Si", 0.5014, 0.8329, 0.5488], ["Si", 0.5001, 0.3343, 0.5476], ["Si", 0.6667, 0.6662, 0.5498], ["Si", 0.8332, 0.0002, 0.5489], ["Si", 0.6659, 0.1667, 0.5484], ["Si", 0.835, 0.5014, 0.5485], ["Si", 0.9998, 0.8325, 0.5477], ["Si", 0.9996, 0.334, 0.5485], ["C", 0.1667, 0.5, 0.5343], ["C", 0.3333, 0.8333, 0.5343], ["C", 0.1667, 1.0, 0.5343], ["C", 0.3333, 0.3333, 0.5343], ["C", 0.5, 0.6667, 0.5343], ["C", 0.5, 0.1667, 0.5343], ["C", 0.6667, 0.5, 0.5343], ["C", 0.8333, 0.8333, 0.5343], ["C", 0.6667, 1.0, 0.5343], ["C", 0.8333, 0.3333, 0.5343], ["C", 0.0, 0.6667, 0.5343], ["C", 0.0, 0.1667, 0.5343], ["Si", 0.1667, 0.5, 0.4926], ["Si", 0.3333, 0.8333, 0.4926], ["Si", 0.1667, 1.0, 0.4926], ["Si", 0.3333, 0.3333, 0.4926], ["Si", 0.5, 0.6667, 0.4926], ["Si", 0.5, 0.1667, 0.4926], ["Si", 0.6667, 0.5, 0.4926], ["Si", 0.8333, 0.8333, 0.4926], ["Si", 0.6667, 1.0, 0.4926], ["Si", 0.8333, 0.3333, 0.4926], ["Si", 0.0, 0.6667, 0.4926], ["Si", 0.0, 0.1667, 0.4926], ["C", 0.1667, 0.6667, 0.4787], ["C", 0.3333, 0.0, 0.4787], ["C", 0.1667, 0.1667, 0.4787], ["C", 0.3333, 0.5, 0.4787], ["C", 0.5, 0.8333, 0.4787], ["C", 0.5, 0.3333, 0.4787], ["C", 0.6667, 0.6667, 0.4787], ["C", 0.8333, 0.0, 0.4787], ["C", 0.6667, 0.1667, 0.4787], ["C", 0.8333, 0.5, 0.4787], ["C", 0.0, 0.8333, 0.4787], ["C", 0.0, 0.3333, 0.4787], ["Si", 0.1667, 0.6667, 0.4371], ["Si", 0.3333, 0.0, 0.4371], ["Si", 0.1667, 0.1667, 0.4371], ["Si", 0.3333, 0.5, 0.4371], ["Si", 0.5, 0.8333, 0.4371], ["Si", 0.5, 0.3333, 0.4371], ["Si", 0.6667, 0.6667, 0.4371], ["Si", 0.8333, 0.0, 0.4371], ["Si", 0.6667, 0.1667, 0.4371], ["Si", 0.8333, 0.5, 0.4371], ["Si", 0.0, 0.8333, 0.4371], ["Si", 0.0, 0.3333, 0.4371], ["C", 1.0, 0.5, 0.4234], ["C", 0.1667, 0.8333, 0.4234], ["C", 0.0, 0.0, 0.4234], ["C", 0.1667, 0.3333, 0.4234], ["C", 0.3333, 0.6667, 0.4234], ["C", 0.3333, 0.1667, 0.4234], ["C", 0.5, 0.5, 0.4234], ["C", 0.6667, 0.8333, 0.4234], ["C", 0.5, 1.0, 0.4234], ["C", 0.6667, 0.3333, 0.4234], ["C", 0.8333, 0.6667, 0.4234], ["C", 0.8333, 0.1667, 0.4234], ["Si", 1.0, 0.5, 0.3817], ["Si", 0.1667, 0.8333, 0.3817], ["Si", 0.0, 0.0, 0.3817], ["Si", 0.1667, 0.3333, 0.3817], ["Si", 0.3333, 0.6667, 0.3817], ["Si", 0.3333, 0.1667, 0.3817], ["Si", 0.5, 0.5, 0.3817], ["Si", 0.6667, 0.8333, 0.3817], ["Si", 0.5, 1.0, 0.3817], ["Si", 0.6667, 0.3333, 0.3817], ["Si", 0.8333, 0.6667, 0.3817], ["Si", 0.8333, 0.1667, 0.3817], ["C", 0.1667, 0.6667, 0.3678], ["C", 0.3333, 0.0, 0.3678], ["C", 0.1667, 0.1667, 0.3678], ["C", 0.3333, 0.5, 0.3678], ["C", 0.5, 0.8333, 0.3678], ["C", 0.5, 0.3333, 0.3678], ["C", 0.6667, 0.6667, 0.3678], ["C", 0.8333, 0.0, 0.3678], ["C", 0.6667, 0.1667, 0.3678], ["C", 0.8333, 0.5, 0.3678], ["C", 0.0, 0.8333, 0.3678], ["C", 0.0, 0.3333, 0.3678], ["H", 0.1667, 0.6667, 0.3443], ["H", 0.3333, 0.0, 0.3443], ["H", 0.1667, 0.1667, 0.3443], ["H", 0.3333, 0.5, 0.3443], ["H", 0.5, 0.8333, 0.3443], ["H", 0.5, 0.3333, 0.3443], ["H", 0.6667, 0.6667, 0.3443], ["H", 0.8333, 0.0, 0.3443], ["H", 0.6667, 0.1667, 0.3443], ["H", 0.8333, 0.5, 0.3443], ["H", 0.0, 0.8333, 0.3443], ["H", 0.0, 0.3333, 0.3443], ["Si", 0.0038, 0.5041, 0.0009], ["Si", 0.1618, 0.8359, 0.0005], ["Si", 0.9975, 0.0032, 0.003], ["Si", 0.1577, 0.3308, 0.0014], ["Si", 0.3274, 0.6668, 0.0003], ["Si", 0.3233, 0.1651, 0.9999], ["Si", 0.4984, 0.5, 0.9993], ["Si", 0.6661, 0.8384, 0.0002], ["Si", 0.4911, 0.0103, 0.9977], ["Si", 0.6771, 0.3369, 0.9991], ["Si", 0.828, 0.6668, 0.0013], ["Si", 0.8277, 0.1614, 0.0016], ["C", 0.1654, 0.6708, 0.0144], ["C", 0.3269, 0.0009, 0.0141], ["C", 0.1637, 0.1684, 0.0154], ["C", 0.331, 0.5004, 0.0132], ["C", 0.4962, 0.8388, 0.011], ["C", 0.5009, 0.332, 0.0112], ["C", 0.6616, 0.6681, 0.0135], ["C", 0.8305, 0.9995, 0.0157], ["C", 0.6624, 0.166, 0.0134], ["C", 0.8347, 0.503, 0.0137], ["C", 0.9957, 0.833, 0.0148], ["C", 0.9923, 0.3324, 0.0146], ["Si", 0.1665, 0.6676, 0.0558], ["Si", 0.3324, 1.0, 0.0556], ["Si", 0.1665, 0.1669, 0.0563], ["Si", 0.3334, 0.5003, 0.0552], ["Si", 0.4992, 0.8349, 0.0546], ["Si", 0.5003, 0.3328, 0.0546], ["Si", 0.6656, 0.6671, 0.0555], ["Si", 0.8329, 0.9999, 0.0565], ["Si", 0.6653, 0.1663, 0.0554], ["Si", 0.8335, 0.5001, 0.0556], ["Si", 0.9996, 0.833, 0.0561], ["Si", 0.9984, 0.333, 0.0559], ["C", 0.1667, 0.5, 0.0692], ["C", 0.3333, 0.8333, 0.0692], ["C", 0.1667, 1.0, 0.0692], ["C", 0.3333, 0.3333, 0.0692], ["C", 0.5, 0.6667, 0.0692], ["C", 0.5, 0.1667, 0.0692], ["C", 0.6667, 0.5, 0.0692], ["C", 0.8333, 0.8333, 0.0692], ["C", 0.6667, 1.0, 0.0692], ["C", 0.8333, 0.3333, 0.0692], ["C", 0.0, 0.6667, 0.0692], ["C", 0.0, 0.1667, 0.0692], ["Si", 0.1667, 0.5, 0.1109], ["Si", 0.3333, 0.8333, 0.1109], ["Si", 0.1667, 1.0, 0.1109], ["Si", 0.3333, 0.3333, 0.1109], ["Si", 0.5, 0.6667, 0.1109], ["Si", 0.5, 0.1667, 0.1109], ["Si", 0.6667, 0.5, 0.1109], ["Si", 0.8333, 0.8333, 0.1109], ["Si", 0.6667, 1.0, 0.1109], ["Si", 0.8333, 0.3333, 0.1109], ["Si", 0.0, 0.6667, 0.1109], ["Si", 0.0, 0.1667, 0.1109], ["C", 0.1667, 0.6667, 0.1248], ["C", 0.3333, 0.0, 0.1248], ["C", 0.1667, 0.1667, 0.1248], ["C", 0.3333, 0.5, 0.1248], ["C", 0.5, 0.8333, 0.1248], ["C", 0.5, 0.3333, 0.1248], ["C", 0.6667, 0.6667, 0.1248], ["C", 0.8333, 0.0, 0.1248], ["C", 0.6667, 0.1667, 0.1248], ["C", 0.8333, 0.5, 0.1248], ["C", 0.0, 0.8333, 0.1248], ["C", 0.0, 0.3333, 0.1248], ["Si", 0.1667, 0.6667, 0.1664], ["Si", 0.3333, 0.0, 0.1664], ["Si", 0.1667, 0.1667, 0.1664], ["Si", 0.3333, 0.5, 0.1664], ["Si", 0.5, 0.8333, 0.1664], ["Si", 0.5, 0.3333, 0.1664], ["Si", 0.6667, 0.6667, 0.1664], ["Si", 0.8333, 0.0, 0.1664], ["Si", 0.6667, 0.1667, 0.1664], ["Si", 0.8333, 0.5, 0.1664], ["Si", 0.0, 0.8333, 0.1664], ["Si", 0.0, 0.3333, 0.1664], ["C", 1.0, 0.5, 0.1801], ["C", 0.1667, 0.8333, 0.1801], ["C", 0.0, 0.0, 0.1801], ["C", 0.1667, 0.3333, 0.1801], ["C", 0.3333, 0.6667, 0.1801], ["C", 0.3333, 0.1667, 0.1801], ["C", 0.5, 0.5, 0.1801], ["C", 0.6667, 0.8333, 0.1801], ["C", 0.5, 1.0, 0.1801], ["C", 0.6667, 0.3333, 0.1801], ["C", 0.8333, 0.6667, 0.1801], ["C", 0.8333, 0.1667, 0.1801], ["Si", 1.0, 0.5, 0.2218], ["Si", 0.1667, 0.8333, 0.2218], ["Si", 0.0, 0.0, 0.2218], ["Si", 0.1667, 0.3333, 0.2218], ["Si", 0.3333, 0.6667, 0.2218], ["Si", 0.3333, 0.1667, 0.2218], ["Si", 0.5, 0.5, 0.2218], ["Si", 0.6667, 0.8333, 0.2218], ["Si", 0.5, 1.0, 0.2218], ["Si", 0.6667, 0.3333, 0.2218], ["Si", 0.8333, 0.6667, 0.2218], ["Si", 0.8333, 0.1667, 0.2218], ["C", 0.1667, 0.6667, 0.2357], ["C", 0.3333, 0.0, 0.2357], ["C", 0.1667, 0.1667, 0.2357], ["C", 0.3333, 0.5, 0.2357], ["C", 0.5, 0.8333, 0.2357], ["C", 0.5, 0.3333, 0.2357], ["C", 0.6667, 0.6667, 0.2357], ["C", 0.8333, 0.0, 0.2357], ["C", 0.6667, 0.1667, 0.2357], ["C", 0.8333, 0.5, 0.2357], ["C", 0.0, 0.8333, 0.2357], ["C", 0.0, 0.3333, 0.2357], ["H", 0.1667, 0.6667, 0.2592], ["H", 0.3333, 0.0, 0.2592], ["H", 0.1667, 0.1667, 0.2592], ["H", 0.3333, 0.5, 0.2592], ["H", 0.5, 0.8333, 0.2592], ["H", 0.5, 0.3333, 0.2592], ["H", 0.6667, 0.6667, 0.2592], ["H", 0.8333, 0.0, 0.2592], ["H", 0.6667, 0.1667, 0.2592], ["H", 0.8333, 0.5, 0.2592], ["H", 0.0, 0.8333, 0.2592], ["H", 0.0, 0.3333, 0.2592], ["O", 0.8928, 0.3113, 0.9175], ["B", 0.6166, 0.7091, 0.7134], ["O", 0.7506, 0.8022, 0.7014], ["B", 0.4654, 0.1755, 0.6867], ["N", 0.8365, 0.4671, 0.6769], ["B", 0.2162, 0.0972, 0.8887], ["O", 0.0841, 0.8907, 0.6903], ["Si", 0.3371, 0.6594, 0.6997], ["O", 0.5011, 0.2991, 0.9283], ["O", 0.617, 0.1547, 0.9108], ["O", 0.8548, 0.1537, 0.7934], ["B", 0.7133, 0.186, 0.8493], ["Si", 0.5758, 0.21, 0.9405], ["N", 0.4933, 0.9865, 0.6422], ["B", 0.1914, 0.6375, 0.6526], ["Si", 0.4876, 0.4444, 0.9294], ["B", 0.9831, 0.849, 0.8878], ["N", 0.8435, 0.7657, 0.8676], ["N", 0.1525, 0.8574, 0.9611], ["Si", 0.4501, 0.1092, 0.8175], ["O", 0.9783, 0.405, 0.765], ["N", 0.8759, 0.5503, 0.9155], ["Si", 0.7602, 0.9198, 0.677], ["O", 0.0147, 0.9783, 0.6383], ["B", 0.4661, 0.5353, 0.757], ["Si", 0.06, 0.8053, 0.7571], ["N", 0.9679, 0.3218, 0.6938], ["Si", 0.7931, 0.6436, 0.9275], ["B", 0.2829, 0.997, 0.7665], ["N", 0.3582, 0.4403, 0.8277], ["O", 0.5708, 0.6852, 0.8584], ["N", 0.2067, 0.9518, 0.7383], ["B", 0.2229, 0.3549, 0.9445], ["N", 0.3715, 0.5782, 0.7721], ["N", 0.3527, 0.0264, 0.6905], ["Si", 0.6914, 0.4949, 0.8127], ["O", 0.9886, 0.9898, 0.9666], ["N", 0.8129, 0.1763, 0.6429], ["O", 0.9147, 0.824, 0.9195], ["N", 0.9919, 0.5098, 0.8714], ["B", 0.1722, 0.5892, 0.9489], ["N", 0.176, 0.8917, 0.7871], ["Si", 0.3075, 0.4194, 0.7911], ["N", 0.8153, 0.1941, 0.8695], ["O", 0.5066, 0.7085, 0.6979], ["N", 0.0273, 0.5171, 0.9627], ["N", 0.1932, 0.8693, 0.639], ["Si", 0.4026, 0.5892, 0.8485], ["B", 0.2842, 0.7821, 0.8485], ["B", 0.698, 0.3923, 0.7545], ["O", 0.9243, 0.0594, 0.6789], ["O", 0.2903, 0.1439, 0.964], ["Si", 0.4624, 0.8535, 0.8096], ["N", 0.5974, 0.6315, 0.7411], ["B", 0.2174, 0.8539, 0.8931], ["N", 0.043, 0.5613, 0.6425], ["Si", 0.9685, 0.219, 0.665], ["O", 0.2999, 0.6563, 0.9643], ["B", 0.2148, 0.963, 0.7067], ["O", 0.8276, 0.4784, 0.7426], ["O", 0.3745, 0.7114, 0.8322], ["N", 0.36, 0.9232, 0.8264], ["Si", 0.3342, 0.9083, 0.6626], ["N", 0.4317, 0.4448, 0.6431], ["O", 0.1375, 0.303, 0.7887], ["O", 0.6818, 0.6301, 0.7982], ["O", 0.3531, 0.183, 0.6378], ["Si", 0.297, 0.0128, 0.9452], ["O", 0.4106, 0.8213, 0.7763], ["O", 0.6837, 0.8637, 0.9638], ["O", 0.0912, 0.3038, 0.889], ["O", 0.3133, 0.6956, 0.7329], ["B", 0.9817, 0.6103, 0.8916], ["N", 0.2979, 0.6122, 0.6378], ["N", 0.1311, 0.311, 0.9655], ["N", 0.6036, 0.4567, 0.8489], ["B", 0.9061, 0.3953, 0.6878], ["O", 0.415, 0.3936, 0.7683], ["Si", 0.783, 0.9824, 0.8015], ["N", 0.276, 0.0087, 0.9067], ["Si", 0.6478, 0.0921, 0.6626], ["N", 0.721, 0.3384, 0.9609], ["B", 0.7511, 0.9964, 0.9507], ["O", 0.2687, 0.4895, 0.6896], ["B", 0.2477, 0.3732, 0.8908], ["B", 0.6976, 0.3548, 0.6655], ["B", 0.2665, 0.6381, 0.8931], ["B", 0.2069, 0.8403, 0.812], ["O", 0.6589, 0.3731, 0.6378], ["B", 0.9247, 0.5781, 0.655], ["Si", 0.9898, 0.8496, 0.9535], ["O", 0.6271, 0.9402, 0.818], ["Si", 0.8795, 0.4318, 0.9407], ["Si", 0.2865, 0.4621, 0.6547], ["N", 0.2978, 0.7807, 0.8812], ["N", 0.8996, 0.7765, 0.7569], ["O", 0.5764, 0.2848, 0.7401], ["O", 0.0096, 0.4084, 0.8218], ["N", 0.8845, 0.9552, 0.8253], ["N", 0.6448, 0.3667, 0.7855], ["N", 0.2599, 0.7354, 0.6784], ["B", 0.9605, 0.5153, 0.7543], ["O", 0.6601, 0.9893, 0.6872], ["O", 0.1801, 0.5926, 0.9189], ["Si", 0.6656, 0.615, 0.8706], ["O", 0.723, 0.8745, 0.7738], ["Si", 0.9918, 0.3144, 0.7914], ["O", 0.7005, 0.8496, 0.6439], ["O", 0.5139, 0.5048, 0.9633], ["N", 0.129, 0.3077, 0.6437], ["N", 0.1448, 0.7179, 0.8313], ["O", 0.3669, 0.1875, 0.8301], ["Si", 0.7578, 0.1439, 0.905], ["B", 0.4099, 0.3064, 0.6547], ["N", 0.8947, 0.6904, 0.6451], ["N", 0.6122, 0.179, 0.8335], ["Si", 0.9739, 0.3485, 0.8815], ["Si", 0.0001, 0.5487, 0.8339], ["N", 0.2956, 0.2604, 0.8787], ["N", 0.0655, 0.769, 0.8889], ["N", 0.4687, 0.0496, 0.9598], ["O", 0.4359, 0.2903, 0.6836], ["Si", 0.7396, 0.731, 0.7668], ["N", 0.8404, 0.6865, 0.9636], ["O", 0.0723, 0.0037, 0.8821], ["O", 0.7568, 0.0078, 0.9202], ["O", 0.0683, 0.6529, 0.7555], ["Si", 0.4069, 0.3312, 0.8483], ["B", 0.3609, 0.6961, 0.7601], ["Si", 0.0441, 0.8608, 0.6551], ["N", 0.3156, 0.4045, 0.9219], ["B", 0.5263, 0.2461, 0.7687], ["N", 0.301, 0.5368, 0.8791], ["O", 0.86, 0.5487, 0.8213], ["N", 0.4209, 0.1081, 0.7796], ["B", 0.8611, 0.8592, 0.8446], ["N", 0.6329, 0.5794, 0.9092], ["N", 0.6141, 0.2164, 0.6799], ["O", 0.805, 0.1247, 0.9658]]}, "structure_after_r2scan": {"lattice_angstrom": [[9.228, 5.328, 0.0], [-9.228, 5.328, 0.0], [0.0, 0.0, 45.409]], "sites_fractional": [["Si", 0.011, 0.5092, 0.6041], ["Si", 0.175, 0.8391, 0.6014], ["Si", 0.0038, 0.9957, 0.6026], ["Si", 0.1551, 0.3214, 0.6042], ["Si", 0.3311, 0.656, 0.6015], ["Si", 0.3373, 0.1675, 0.6016], ["Si", 0.4884, 0.4891, 0.6053], ["Si", 0.6739, 0.8347, 0.6072], ["Si", 0.4979, 0.9952, 0.6037], ["Si", 0.6668, 0.339, 0.6025], ["Si", 0.8438, 0.6698, 0.6062], ["Si", 0.8286, 0.1685, 0.6046], ["C", 0.1724, 0.6707, 0.5881], ["C", 0.3388, 0.0028, 0.5882], ["C", 0.167, 0.1637, 0.5895], ["C", 0.3285, 0.4901, 0.5885], ["C", 0.5037, 0.8293, 0.5911], ["C", 0.5014, 0.3349, 0.5885], ["C", 0.6672, 0.6629, 0.5942], ["C", 0.8361, 0.0017, 0.5912], ["C", 0.6635, 0.1668, 0.5904], ["C", 0.8393, 0.5026, 0.5907], ["C", 0.0022, 0.8313, 0.5885], ["C", 0.9972, 0.334, 0.5905], ["Si", 0.1673, 0.6672, 0.5475], ["Si", 0.3346, 0.0005, 0.5474], ["Si", 0.1667, 0.1665, 0.548], ["Si", 0.3324, 0.4976, 0.5478], ["Si", 0.5012, 0.8324, 0.5488], ["Si", 0.5001, 0.3341, 0.5477], ["Si", 0.6666, 0.6657, 0.5498], ["Si", 0.8335, 0.0001, 0.5489], ["Si", 0.6658, 0.1666, 0.5484], ["Si", 0.835, 0.5011, 0.5486], ["Si", 0.9998, 0.8323, 0.5477], ["Si", 0.9995, 0.3338, 0.5485], ["C", 0.1667, 0.5, 0.5343], ["C", 0.3333, 0.8333, 0.5343], ["C", 0.1667, 1.0, 0.5343], ["C", 0.3333, 0.3333, 0.5343], ["C", 0.5, 0.6667, 0.5343], ["C", 0.5, 0.1667, 0.5343], ["C", 0.6667, 0.5, 0.5343], ["C", 0.8333, 0.8333, 0.5343], ["C", 0.6667, 1.0, 0.5343], ["C", 0.8333, 0.3333, 0.5343], ["C", 0.0, 0.6667, 0.5343], ["C", 0.0, 0.1667, 0.5343], ["Si", 0.1667, 0.5, 0.4926], ["Si", 0.3333, 0.8333, 0.4926], ["Si", 0.1667, 1.0, 0.4926], ["Si", 0.3333, 0.3333, 0.4926], ["Si", 0.5, 0.6667, 0.4926], ["Si", 0.5, 0.1667, 0.4926], ["Si", 0.6667, 0.5, 0.4926], ["Si", 0.8333, 0.8333, 0.4926], ["Si", 0.6667, 1.0, 0.4926], ["Si", 0.8333, 0.3333, 0.4926], ["Si", 0.0, 0.6667, 0.4926], ["Si", 0.0, 0.1667, 0.4926], ["C", 0.1667, 0.6667, 0.4787], ["C", 0.3333, 0.0, 0.4787], ["C", 0.1667, 0.1667, 0.4787], ["C", 0.3333, 0.5, 0.4787], ["C", 0.5, 0.8333, 0.4787], ["C", 0.5, 0.3333, 0.4787], ["C", 0.6667, 0.6667, 0.4787], ["C", 0.8333, 0.0, 0.4787], ["C", 0.6667, 0.1667, 0.4787], ["C", 0.8333, 0.5, 0.4787], ["C", 0.0, 0.8333, 0.4787], ["C", 0.0, 0.3333, 0.4787], ["Si", 0.1667, 0.6667, 0.4371], ["Si", 0.3333, 0.0, 0.4371], ["Si", 0.1667, 0.1667, 0.4371], ["Si", 0.3333, 0.5, 0.4371], ["Si", 0.5, 0.8333, 0.4371], ["Si", 0.5, 0.3333, 0.4371], ["Si", 0.6667, 0.6667, 0.4371], ["Si", 0.8333, 0.0, 0.4371], ["Si", 0.6667, 0.1667, 0.4371], ["Si", 0.8333, 0.5, 0.4371], ["Si", 0.0, 0.8333, 0.4371], ["Si", 0.0, 0.3333, 0.4371], ["C", 1.0, 0.5, 0.4234], ["C", 0.1667, 0.8333, 0.4234], ["C", 0.0, 0.0, 0.4234], ["C", 0.1667, 0.3333, 0.4234], ["C", 0.3333, 0.6667, 0.4234], ["C", 0.3333, 0.1667, 0.4234], ["C", 0.5, 0.5, 0.4234], ["C", 0.6667, 0.8333, 0.4234], ["C", 0.5, 1.0, 0.4234], ["C", 0.6667, 0.3333, 0.4234], ["C", 0.8333, 0.6667, 0.4234], ["C", 0.8333, 0.1667, 0.4234], ["Si", 1.0, 0.5, 0.3817], ["Si", 0.1667, 0.8333, 0.3817], ["Si", 0.0, 0.0, 0.3817], ["Si", 0.1667, 0.3333, 0.3817], ["Si", 0.3333, 0.6667, 0.3817], ["Si", 0.3333, 0.1667, 0.3817], ["Si", 0.5, 0.5, 0.3817], ["Si", 0.6667, 0.8333, 0.3817], ["Si", 0.5, 1.0, 0.3817], ["Si", 0.6667, 0.3333, 0.3817], ["Si", 0.8333, 0.6667, 0.3817], ["Si", 0.8333, 0.1667, 0.3817], ["C", 0.1667, 0.6667, 0.3678], ["C", 0.3333, 0.0, 0.3678], ["C", 0.1667, 0.1667, 0.3678], ["C", 0.3333, 0.5, 0.3678], ["C", 0.5, 0.8333, 0.3678], ["C", 0.5, 0.3333, 0.3678], ["C", 0.6667, 0.6667, 0.3678], ["C", 0.8333, 0.0, 0.3678], ["C", 0.6667, 0.1667, 0.3678], ["C", 0.8333, 0.5, 0.3678], ["C", 0.0, 0.8333, 0.3678], ["C", 0.0, 0.3333, 0.3678], ["H", 0.1667, 0.6667, 0.3443], ["H", 0.3333, 0.0, 0.3443], ["H", 0.1667, 0.1667, 0.3443], ["H", 0.3333, 0.5, 0.3443], ["H", 0.5, 0.8333, 0.3443], ["H", 0.5, 0.3333, 0.3443], ["H", 0.6667, 0.6667, 0.3443], ["H", 0.8333, 0.0, 0.3443], ["H", 0.6667, 0.1667, 0.3443], ["H", 0.8333, 0.5, 0.3443], ["H", 0.0, 0.8333, 0.3443], ["H", 0.0, 0.3333, 0.3443], ["Si", 0.0056, 0.5034, 0.0003], ["Si", 0.1641, 0.8359, 0.0002], ["Si", 0.9984, 0.0027, 0.0024], ["Si", 0.1596, 0.3304, 0.0005], ["Si", 0.3293, 0.6666, 0.9999], ["Si", 0.3249, 0.1648, 0.9995], ["Si", 0.5002, 0.4995, 0.9988], ["Si", 0.6669, 0.8374, 0.9999], ["Si", 0.4935, 0.0101, 0.9975], ["Si", 0.679, 0.3365, 0.9986], ["Si", 0.8297, 0.6664, 0.0007], ["Si", 0.8288, 0.1606, 0.0013], ["C", 0.167, 0.6704, 0.0143], ["C", 0.3288, 0.0009, 0.0141], ["C", 0.1648, 0.1679, 0.015], ["C", 0.3329, 0.5002, 0.0129], ["C", 0.4976, 0.8382, 0.011], ["C", 0.5021, 0.3317, 0.0111], ["C", 0.6631, 0.6675, 0.0132], ["C", 0.8318, 0.9988, 0.0155], ["C", 0.6643, 0.1661, 0.0134], ["C", 0.8365, 0.503, 0.0135], ["C", 0.9973, 0.833, 0.0146], ["C", 0.9942, 0.3317, 0.0142], ["Si", 0.1666, 0.6675, 0.0556], ["Si", 0.3326, 0.9998, 0.0554], ["Si", 0.1666, 0.1668, 0.056], ["Si", 0.3336, 0.5001, 0.0549], ["Si", 0.4994, 0.8347, 0.0545], ["Si", 0.5004, 0.3325, 0.0544], ["Si", 0.6658, 0.667, 0.0552], ["Si", 0.8331, 0.9997, 0.0563], ["Si", 0.6656, 0.1662, 0.0552], ["Si", 0.8338, 0.5, 0.0553], ["Si", 0.9998, 0.833, 0.0559], ["Si", 0.9985, 0.3327, 0.0556], ["C", 0.1667, 0.5, 0.0692], ["C", 0.3333, 0.8333, 0.0692], ["C", 0.1667, 1.0, 0.0692], ["C", 0.3333, 0.3333, 0.0692], ["C", 0.5, 0.6667, 0.0692], ["C", 0.5, 0.1667, 0.0692], ["C", 0.6667, 0.5, 0.0692], ["C", 0.8333, 0.8333, 0.0692], ["C", 0.6667, 1.0, 0.0692], ["C", 0.8333, 0.3333, 0.0692], ["C", 0.0, 0.6667, 0.0692], ["C", 0.0, 0.1667, 0.0692], ["Si", 0.1667, 0.5, 0.1109], ["Si", 0.3333, 0.8333, 0.1109], ["Si", 0.1667, 1.0, 0.1109], ["Si", 0.3333, 0.3333, 0.1109], ["Si", 0.5, 0.6667, 0.1109], ["Si", 0.5, 0.1667, 0.1109], ["Si", 0.6667, 0.5, 0.1109], ["Si", 0.8333, 0.8333, 0.1109], ["Si", 0.6667, 1.0, 0.1109], ["Si", 0.8333, 0.3333, 0.1109], ["Si", 0.0, 0.6667, 0.1109], ["Si", 0.0, 0.1667, 0.1109], ["C", 0.1667, 0.6667, 0.1248], ["C", 0.3333, 0.0, 0.1248], ["C", 0.1667, 0.1667, 0.1248], ["C", 0.3333, 0.5, 0.1248], ["C", 0.5, 0.8333, 0.1248], ["C", 0.5, 0.3333, 0.1248], ["C", 0.6667, 0.6667, 0.1248], ["C", 0.8333, 0.0, 0.1248], ["C", 0.6667, 0.1667, 0.1248], ["C", 0.8333, 0.5, 0.1248], ["C", 0.0, 0.8333, 0.1248], ["C", 0.0, 0.3333, 0.1248], ["Si", 0.1667, 0.6667, 0.1664], ["Si", 0.3333, 0.0, 0.1664], ["Si", 0.1667, 0.1667, 0.1664], ["Si", 0.3333, 0.5, 0.1664], ["Si", 0.5, 0.8333, 0.1664], ["Si", 0.5, 0.3333, 0.1664], ["Si", 0.6667, 0.6667, 0.1664], ["Si", 0.8333, 0.0, 0.1664], ["Si", 0.6667, 0.1667, 0.1664], ["Si", 0.8333, 0.5, 0.1664], ["Si", 0.0, 0.8333, 0.1664], ["Si", 0.0, 0.3333, 0.1664], ["C", 1.0, 0.5, 0.1801], ["C", 0.1667, 0.8333, 0.1801], ["C", 0.0, 0.0, 0.1801], ["C", 0.1667, 0.3333, 0.1801], ["C", 0.3333, 0.6667, 0.1801], ["C", 0.3333, 0.1667, 0.1801], ["C", 0.5, 0.5, 0.1801], ["C", 0.6667, 0.8333, 0.1801], ["C", 0.5, 1.0, 0.1801], ["C", 0.6667, 0.3333, 0.1801], ["C", 0.8333, 0.6667, 0.1801], ["C", 0.8333, 0.1667, 0.1801], ["Si", 1.0, 0.5, 0.2218], ["Si", 0.1667, 0.8333, 0.2218], ["Si", 0.0, 0.0, 0.2218], ["Si", 0.1667, 0.3333, 0.2218], ["Si", 0.3333, 0.6667, 0.2218], ["Si", 0.3333, 0.1667, 0.2218], ["Si", 0.5, 0.5, 0.2218], ["Si", 0.6667, 0.8333, 0.2218], ["Si", 0.5, 1.0, 0.2218], ["Si", 0.6667, 0.3333, 0.2218], ["Si", 0.8333, 0.6667, 0.2218], ["Si", 0.8333, 0.1667, 0.2218], ["C", 0.1667, 0.6667, 0.2357], ["C", 0.3333, 0.0, 0.2357], ["C", 0.1667, 0.1667, 0.2357], ["C", 0.3333, 0.5, 0.2357], ["C", 0.5, 0.8333, 0.2357], ["C", 0.5, 0.3333, 0.2357], ["C", 0.6667, 0.6667, 0.2357], ["C", 0.8333, 0.0, 0.2357], ["C", 0.6667, 0.1667, 0.2357], ["C", 0.8333, 0.5, 0.2357], ["C", 0.0, 0.8333, 0.2357], ["C", 0.0, 0.3333, 0.2357], ["H", 0.1667, 0.6667, 0.2592], ["H", 0.3333, 0.0, 0.2592], ["H", 0.1667, 0.1667, 0.2592], ["H", 0.3333, 0.5, 0.2592], ["H", 0.5, 0.8333, 0.2592], ["H", 0.5, 0.3333, 0.2592], ["H", 0.6667, 0.6667, 0.2592], ["H", 0.8333, 0.0, 0.2592], ["H", 0.6667, 0.1667, 0.2592], ["H", 0.8333, 0.5, 0.2592], ["H", 0.0, 0.8333, 0.2592], ["H", 0.0, 0.3333, 0.2592], ["O", 0.8984, 0.3096, 0.9171], ["B", 0.6186, 0.7037, 0.7127], ["O", 0.752, 0.7987, 0.7005], ["B", 0.4677, 0.1745, 0.6866], ["N", 0.8349, 0.4662, 0.6772], ["B", 0.224, 0.0963, 0.8881], ["O", 0.0861, 0.8881, 0.6901], ["Si", 0.3406, 0.6568, 0.6993], ["O", 0.506, 0.2965, 0.9278], ["O", 0.6225, 0.1515, 0.9107], ["O", 0.864, 0.148, 0.7924], ["B", 0.7206, 0.1808, 0.8486], ["Si", 0.5813, 0.2082, 0.9402], ["N", 0.4926, 0.9844, 0.6417], ["B", 0.1888, 0.6332, 0.6526], ["Si", 0.4946, 0.4432, 0.9291], ["B", 0.9922, 0.8474, 0.887], ["N", 0.8528, 0.7637, 0.8672], ["N", 0.1566, 0.8583, 0.9609], ["Si", 0.4588, 0.1054, 0.8166], ["O", 0.0001, 0.4033, 0.7649], ["N", 0.8841, 0.55, 0.9149], ["Si", 0.7589, 0.9167, 0.6767], ["O", 0.0154, 0.9754, 0.6381], ["B", 0.4709, 0.529, 0.7565], ["Si", 0.0656, 0.7985, 0.7568], ["N", 0.9665, 0.3207, 0.6935], ["Si", 0.8006, 0.6422, 0.927], ["B", 0.2881, 0.9925, 0.7663], ["N", 0.3705, 0.4387, 0.8273], ["O", 0.5795, 0.6805, 0.8585], ["N", 0.2105, 0.9477, 0.7381], ["B", 0.2282, 0.3532, 0.9435], ["N", 0.3729, 0.5688, 0.771], ["N", 0.3536, 0.0258, 0.6901], ["Si", 0.7014, 0.4909, 0.8118], ["O", 0.9895, 0.9885, 0.966], ["N", 0.8117, 0.1746, 0.6425], ["O", 0.9229, 0.823, 0.919], ["N", 0.9985, 0.5065, 0.8708], ["B", 0.1767, 0.5894, 0.9484], ["N", 0.1815, 0.885, 0.7868], ["Si", 0.3163, 0.414, 0.791], ["N", 0.8219, 0.1898, 0.8693], ["O", 0.5082, 0.6993, 0.6965], ["N", 0.0319, 0.517, 0.9622], ["N", 0.1927, 0.8666, 0.6388], ["Si", 0.412, 0.5859, 0.8483], ["B", 0.2931, 0.7755, 0.8479], ["B", 0.7089, 0.3837, 0.7541], ["O", 0.9218, 0.0574, 0.6783], ["O", 0.2931, 0.1436, 0.9636], ["Si", 0.4735, 0.8514, 0.8095], ["N", 0.6011, 0.6263, 0.7403], ["B", 0.2249, 0.8505, 0.8926], ["N", 0.0408, 0.5589, 0.6424], ["Si", 0.9666, 0.2181, 0.665], ["O", 0.3043, 0.6592, 0.964], ["B", 0.2169, 0.9601, 0.7066], ["O", 0.8398, 0.4625, 0.742], ["O", 0.386, 0.7092, 0.832], ["N", 0.3696, 0.9197, 0.8256], ["Si", 0.3338, 0.9058, 0.6625], ["N", 0.428, 0.44, 0.6423], ["O", 0.1471, 0.2937, 0.7893], ["O", 0.6893, 0.6248, 0.7972], ["O", 0.3541, 0.1808, 0.6375], ["Si", 0.3014, 0.0127, 0.9449], ["O", 0.4235, 0.8167, 0.7761], ["O", 0.6844, 0.8616, 0.9636], ["O", 0.0971, 0.3003, 0.8887], ["O", 0.3241, 0.6966, 0.7325], ["B", 0.9909, 0.6089, 0.891], ["N", 0.2915, 0.6045, 0.6372], ["N", 0.1366, 0.3137, 0.9645], ["N", 0.6144, 0.454, 0.8482], ["B", 0.9031, 0.3941, 0.6889], ["O", 0.4233, 0.3879, 0.7681], ["Si", 0.7937, 0.9767, 0.8003], ["N", 0.2824, 0.0064, 0.9065], ["Si", 0.6469, 0.0896, 0.6624], ["N", 0.726, 0.3376, 0.9604], ["B", 0.7546, 0.9944, 0.9505], ["O", 0.2665, 0.486, 0.6893], ["B", 0.2538, 0.371, 0.8901], ["B", 0.6981, 0.3546, 0.6655], ["B", 0.2744, 0.6354, 0.893], ["B", 0.216, 0.8342, 0.8114], ["O", 0.6604, 0.3739, 0.6377], ["B", 0.9231, 0.5751, 0.6551], ["Si", 0.994, 0.8496, 0.9532], ["O", 0.6387, 0.9334, 0.8173], ["Si", 0.8844, 0.4309, 0.9401], ["Si", 0.284, 0.4577, 0.6547], ["N", 0.3056, 0.7768, 0.8807], ["N", 0.9025, 0.7612, 0.7544], ["O", 0.5851, 0.28, 0.7395], ["O", 0.0158, 0.4005, 0.8218], ["N", 0.896, 0.9472, 0.8234], ["N", 0.6543, 0.3618, 0.7848], ["N", 0.2621, 0.7326, 0.6779], ["B", 0.974, 0.508, 0.7541], ["O", 0.6573, 0.9843, 0.6867], ["O", 0.1854, 0.5888, 0.9185], ["Si", 0.6761, 0.6114, 0.87], ["O", 0.7362, 0.8715, 0.7722], ["Si", 0.0029, 0.3075, 0.7914], ["O", 0.7002, 0.8482, 0.6433], ["O", 0.5191, 0.5039, 0.9629], ["N", 0.1266, 0.3039, 0.6434], ["N", 0.1558, 0.7105, 0.8302], ["O", 0.3777, 0.1846, 0.83], ["Si", 0.7638, 0.1421, 0.9047], ["B", 0.4106, 0.3044, 0.6545], ["N", 0.8954, 0.6878, 0.6444], ["N", 0.6228, 0.1747, 0.8318], ["Si", 0.9804, 0.3453, 0.8808], ["Si", 0.0084, 0.5435, 0.8333], ["N", 0.3026, 0.2581, 0.8779], ["N", 0.0738, 0.7674, 0.8881], ["N", 0.4727, 0.0505, 0.9598], ["O", 0.4385, 0.2897, 0.6833], ["Si", 0.7464, 0.7238, 0.7656], ["N", 0.8452, 0.6864, 0.9632], ["O", 0.0811, 0.0021, 0.881], ["O", 0.7634, 0.0064, 0.9201], ["O", 0.0783, 0.6477, 0.7548], ["Si", 0.4178, 0.3286, 0.8481], ["B", 0.3685, 0.6919, 0.7598], ["Si", 0.0437, 0.8576, 0.6551], ["N", 0.3226, 0.4024, 0.9212], ["B", 0.5331, 0.2424, 0.768], ["N", 0.3064, 0.5333, 0.8783], ["O", 0.8712, 0.546, 0.8197], ["N", 0.4272, 0.1044, 0.7789], ["B", 0.8704, 0.8553, 0.8438], ["N", 0.6403, 0.5758, 0.9088], ["N", 0.6145, 0.2143, 0.6792], ["O", 0.8071, 0.1231, 0.9655]]}, "definitions": "The barrier for holes is the channel's valence edge less the insulator's, and that for electrons is the insulator's conduction edge less the channel's. By our own rule, the glass's valence edge passes over one filled level for every 20 anions, which in oxides usually puts it 0.2 to 0.7 eV under the highest, and with nitrogen can put it further. Its conduction edge passes over up to as many empty levels that are spread over fewer than ten atoms.", "run_times": ["r²SCAN and HSE06 on the channel's crystal (8 atoms): 8 s on 16 vCPUs (Intel Xeon).", "melt, quench and vibrations of the glass with PET-MAD, 6 runs (134 atoms): 2,692 to 3,942 s each on 4 vCPUs (AMD EPYC).", "r²SCAN relaxation of the glass in the DFT code, 6 runs (134 atoms): 124 to 502 s each on 16 vCPUs (AMD EPYC, Intel Xeon).", "levels of the glass in the DFT code, once with HSE06 and twice with dielectric-dependent PBE0, 6 runs (134 atoms): 276 to 557 s each on 16 vCPUs (AMD EPYC, Intel Xeon).", "melt and quench of the insulator on the channel with PET-MAD, 10 runs (307 atoms): 1,153 to 1,946 s each on 16 vCPUs (AMD EPYC, Intel Xeon).", "r²SCAN relaxation of the stack in the DFT code, 10 runs (403 atoms): 193 to 441 s each on 16 vCPUs (AMD EPYC, Intel Xeon)."]}